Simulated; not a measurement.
{"formula": "K3InNp2S6", "space_group": "C2/m", "property": "relaxed structure and formation energy", "method": {"name": "r²SCAN+rVV10", "program": "dft", "known_error": "On compounds of Pa to Cm in our tests, with or without rVV10, it missed over 50 measured formation enthalpies by 0.07 to 0.08 eV per atom and 147 volumes by 2.2% on average."}, "notes": ["A learned potential took the relaxation's first steps, and DFT finished it. No distortion of lower symmetry was looked for, except any that an order of spins or orbitals brings, so the crystal may be unstable against one.", "The values with spin–orbit coupling rest on a further run, with no atom moved and the spins started along c. All the others leave it out. With Pa to Cm we haven't tested the coupling's effect on the formation energy against measurement, and it can differ much between functionals and between programs.", "The hull is built from a list of measured and predicted phases of these elements, in the same method. Most of those were relaxed by a learned potential and then loosely by DFT, which in a few left the potential's cell as it was.", "In our tests the cohesive energies of Th to Cm missed by up to 1 eV per atom.", "A label such as K1 counts that element's sites, in the structure's order.", "The formation energy is relative to bcc K, fcc In, α-Np and orthorhombic S₈.", "Our list of phases has no other structure of this formula, so none was compared.", "A partly filled 5f shell has several states in r²SCAN, and a calculation can end in one that is up to 0.1 eV per atom above the lowest, with another gap and another ranking of the magnetic orders.", "The moments on neptunium are the spins alone, without the orbital moment, which opposes the spin and is usually as large or larger. The real moments on neptunium, and their order, may be quite different, or they may vanish.", "Neptunium has no stable isotope, so this crystal is radioactive.", "With spin–orbit coupling a gap in r²SCAN+rVV10 is usually too narrow, so it needn't be nearer the real one than the gap without.", "r²SCAN+rVV10 can choose the wrong magnetic order, or give one to a crystal that really has none."], "caution": "Some of these results are doubtful; see the notes after them.", "structure": {"cell": {"a": 7.071, "b": 12.25, "c": 7.617, "beta": 108.06}, "sites": [["K", "2a", 0, 0, 0], ["K", "4g", 0, 0.3325, 0], ["In", "2d", 0, 0.5, 0.5], ["Np", "4h", 0, 0.1665, 0.5], ["S", "4i", 0.2481, 0, 0.7039], ["S", "8j", 0.2719, 0.1601, 0.2961]], "relaxed_in": "r²SCAN+rVV10", "before_relaxation": {"source": "a calculated one from the Alexandria database", "space_group": "C2/m", "cell": {"a": 7.272, "b": 12.553, "c": 7.627, "beta": 108.51}, "sites": [["K", "2a", 0, 0, 0], ["K", "4g", 0, 0.3446, 0], ["In", "2d", 0, 0.5, 0.5], ["Np", "4h", 0, 0.1677, 0.5], ["S", "4i", 0.2003, 0, 0.6985], ["S", "8j", 0.2476, 0.184, 0.2981]]}}, "values": {"formation_energy_eV_per_atom": -1.645, "energy_above_hull_meV_per_atom": 37, "cohesive_energy_eV_per_atom": 4.45, "band_gap_eV": 0.24, "gap_is_direct": false, "least_direct_gap_eV": 0.43, "density_g_per_cm3": 4.76, "volume_Å3_per_atom": 26.14, "magnetic_order": "ferromagnetic", "kind_of_order_is_decided_in_this_method": false, "net_moment_μB_per_formula_unit": 8.0, "formation_energy_with_spin_orbit_eV_per_atom": -1.612, "band_gap_with_spin_orbit_eV": 0.0, "dimensions_of_bonding": 3, "is_polar": false, "nearest_neighbours_Å": {"In–S": 2.7, "Np–S": 2.82, "K–S": 3.15}, "neighbours": {"K1": "6 S (4 at 3.15 and 2 at 3.26 Å) [KS₆ octahedron, angles 77 to 103°]", "K2": "6 S (2 at 3.15, 2 at 3.16 and 2 at 3.25 Å) [KS₆ octahedron, angles 77 to 101°]", "In": "6 S at 2.70 Å [InS₆ octahedron, angles 87 to 93°]", "Np": "6 S at 2.82 Å [NpS₆ octahedron, angles 82 to 95°]", "S1": "1 In at 2.70 Å, 2 Np at 2.82 Å and 3 K (2 at 3.16 and 1 at 3.26 Å)", "S2": "1 In at 2.70 Å, 2 Np at 2.82 Å and 3 K (2 at 3.15 and 1 at 3.25 Å)"}, "lowest_mixture_of_other_formulas": [{"formula": "KNpS2", "space_group": "R-3m", "share_of_atoms": 0.667, "formation_energy_eV_per_atom": -1.941, "structure_is_from": "Alexandria"}, {"formula": "KInS2", "space_group": "C2/c", "share_of_atoms": 0.333, "formation_energy_eV_per_atom": -1.162, "structure_is_from": "the Materials Project"}], "energy_above_that_mixture_meV_per_atom": 37}, "notes_on_the_results": {"notes": ["Through its 6 S, In shares edges with 6 Np. Through its 6 S, Np shares edges with 3 In and 3 Np. That count leaves out K.", "The magnetic order is undecided, since the lowest states are too close to rank with confidence.", "The band gap is indirect, from Γ to a point near k = (0.33, 1, −0.37). Both edges of the gap belong to the majority spin. The least direct gap within one spin lies at a point near k = (0.33, 1, −0.37). r²SCAN puts the filled 5f levels of neptunium too high and the empty ones too low, so the real gap may be much wider than r²SCAN's. Here k is in the reciprocal axes of the conventional cell.", "With spin–orbit coupling any gap is at most 0.04 eV.", "A run with spin–orbit coupling can settle in several states, so it was started both afresh and from the saved density of a run without the coupling. The start from the density gives the values with the coupling, since it ended 144 meV per Np atom below the fresh start, which had no gap, or one under 0.05 eV. These starts can't rule out a still lower state. Each run that read the density was on the DFT code, and its time includes a repeat of the run that saved it."]}, "run_times": {"relaxation_and_ground_state": ["The learned potential PET-OMat, first guess at the structure, which DFT may not use (12 atoms): 11 s on 4 vCPUs (Intel Xeon).", "r²SCAN+rVV10 single point, 4 runs (12 atoms, spin-polarised): from 36 s (36 k-points, light settings) to 71 s (30 k-points) on 4 vCPUs (Intel Xeon), summing to 3.3 min.", "r²SCAN+rVV10 single point, 19 runs (spin-polarised): from 18 s (12 atoms, 4×4×4 k-mesh, light settings) to 2.4 min (24 atoms, 96 k-points) on 16 vCPUs, summing to 20 min.", "r²SCAN+rVV10 single point (48 atoms, 48 k-points, spin-polarised): 36 min on 32 vCPUs (Intel Xeon).", "r²SCAN+rVV10 relaxation, 3 runs (spin-polarised): from 3.1 min to 9.3 min (both of those: 24 atoms, 32 k-points, 7 steps) on 16 vCPUs (Intel Xeon), summing to 17 min.", "r²SCAN+rVV10 relaxation (48 atoms, 18 k-points, spin-polarised, 4 steps): 27 min on 32 vCPUs (Intel Xeon).", "r²SCAN+rVV10 relaxation, with its SCF unconverged (48 atoms, 18 k-points, spin-polarised): 5.3 min on 16 vCPUs (Intel Xeon).", "r²SCAN+rVV10 single point, with its SCF unconverged (48 atoms, 48 k-points, spin-polarised): 22 min on 16 vCPUs (Intel Xeon).", "r²SCAN+rVV10 single point with band energies, 3 runs (12 atoms, spin-polarised): from 23 s (36 k-points, bands at 18 k-points) to 56 s (192 k-points, bands at 31 k-points) on 16 vCPUs, summing to 1.9 min.", "r²SCAN+rVV10+SOC single point with band energies (12 atoms, 36 k-points, bands at 18 k-points): 2.1 min on 16 vCPUs (Intel Xeon).", "r²SCAN+rVV10+SOC single point with band energies (12 atoms, 36 k-points, bands at 18 k-points): 9.8 min on 4 vCPUs (Intel Xeon).", "Together these used 53 vCPU-hours."]}}